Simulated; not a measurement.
{"conductor": "NiAl (CsCl type)", "boundary": "Σ3 (111)[1-10] symmetric tilt boundary", "disorientation_deg": 60.0, "guest": "Ag in place of Al", "series": ["The resistance that guests add to the Σ3 (111)[1-10] symmetric tilt boundary of NiAl (CsCl type)", "The resistance that Ag adds to conductors' grain boundaries"], "method": "Landauer transmission at zero bias between two semi-infinite perfect crystals, from plane-wave PAW DFT in our DFT code, in r²SCAN, PBEsol and LAK (the meta-GGA of Lebeda, Aschebrock and Kümmel), all on one structure. The junction's potential comes from a slab of 61 atoms, with about 15 Å or more of each crystal, k-points that span 38 Å or more, a Gaussian smearing of 0.1 eV and no search for lower electronic states. Each crystal's potential comes from a bulk run of its own. The plane waves fade out smoothly around 480 eV in r²SCAN, 360 eV in PBEsol and 570 eV in LAK. The conductance per area, G, is averaged over the electrons' energies at 300 K, with the atoms at rest, and is summed over 1,173 inequivalent k-points in r²SCAN, which the program refined. With G₁ and G₂ the perfect crystals' ballistic conductances, the specific resistance is 1/G − (1/G₁ + 1/G₂)/2, a formula that takes the arriving electrons' directions to be randomised. 1 fΩ m² is 10⁻¹⁵ Ω m². Those sizes and methods are of the cell with 7.04 guests per nm². The clean boundary has the same cutoffs, in its own repeat.", "structure_found_by": "The clean boundary is flat, ordered and at 0 K. 665 trials on interatomic potentials, ranked by the learned potential PET-MAD, proposed its forms, at the crystal's own composition. r²SCAN relaxed the best in a periodic bicrystal, whose boundaries are about 14 Å apart, and this is the lowest that ended soundly, or the simplest that ties with it. It was then set between two perfect crystals at r²SCAN's lattice, which were held at the offset of that bicrystal's grains, and r²SCAN relaxed the 21 Å between them again, in a slab with about 7 Å or more of each. At 1.76 guests per nm², a learned potential proposed the guest's sites, r²SCAN relaxed 3 of them, and the lowest sound one was taken. Each denser cell starts from that site in a smaller repeat, with no new search, so it needn't be the lowest form at its coverage, and whether it would form wasn't calculated. Every cell was relaxed as a bicrystal with guests at one of its two boundaries, whose grains could part and slide, and then between perfect crystals as the clean one was. The guests are an ordered array, and not a random one. The dilute guest had no moment over 0.1 μB, so no cell has spin.", "tests": "On 15 ordered grain boundaries in 11 conductors, 25 Å of each crystal in the slab changed the resistance by at most 0.5%. Relaxing a region about 10 Å thicker around each of those boundaries changed its resistance by at most 2%. As a second code, SIESTA with TBtrans repeated 200 of our smaller ordered boundaries in PBEsol, on the same structures and by the same formula. Of those, 95 had a guest, and 183 were drawn at random. It gave no result on 2 more. Our DFT code's whole resistance differed from SIESTA's by a median 1.3%, and by at most 20%. In seven null tests, in which the guest was the host's own atom in a shaken supercell, the resistance came within 1.5% of the clean boundary's, and our margin for a real change is twice that. Without the refined run, what the guests add in the main method moved by a median 0.2% of the clean boundary's resistance, and by at most 3%, in 51 cells of 19 cases. A null test at copper's coherent twin was then 3.6% off, so without that run the margin is 7% at a boundary that reflects under a tenth.", "lab_check": "We found no usable measurement of what a known amount of an impurity adds to a boundary's resistance. On elemental metals' clean boundaries this method missed its lab check, as in earlier studies, since real polycrystals resisted up to several times as much.", "the_dilute_site": {"about": "In r²SCAN, PBEsol and RPBE, on r²SCAN's structures, scaled to each method's lattice, at a fixed length and at 0 K. A negative energy favours the boundary over the guest's lowest such site in the bulk. In 20 tests, twice the area moved such an energy by about 0.04 eV on average (3 to 6% of the mean size), and by 0.2 eV at most. The lab check above isn't of these energies.", "sort": "in place of Al", "distance_from_the_boundary's_plane_A": 0.0, "segregation_energy_eV": {"r²SCAN": -0.39, "PBEsol": -0.33, "RPBE": -0.35}}, "by_coverage": [{"guests_per_nm2": 1.76, "guests'_spacing_along_their_rows_and_between_those_A": [8.1, 7.0], "doubts": ["Some of these results are doubtful; see the notes after them."], "results": {"r²SCAN": {"specific_resistance_fOhm_m2": 0.778, "conductance_per_fOhm_m2": 0.5869, "perfect_crystal's_ballistic_conductance_per_fOhm_m2": 1.08, "percent_of_channels_reflected": 45.7, "program's_estimate_of_the_k_sum's_error_in_the_conductance_percent": 0.8}, "PBEsol": {"specific_resistance_fOhm_m2": 0.753, "conductance_per_fOhm_m2": 0.597, "perfect_crystal's_ballistic_conductance_per_fOhm_m2": 1.08, "percent_of_channels_reflected": 45.0, "program's_estimate_of_the_k_sum's_error_in_the_conductance_percent": 0.7}, "LAK": {"specific_resistance_fOhm_m2": 0.814, "conductance_per_fOhm_m2": 0.5742, "perfect_crystal's_ballistic_conductance_per_fOhm_m2": 1.08, "percent_of_channels_reflected": 46.7, "program's_estimate_of_the_k_sum's_error_in_the_conductance_percent": 0.7}}, "clean_boundary's_specific_resistance_fOhm_m2": {"r²SCAN": 0.7, "PBEsol": 0.679, "LAK": 0.718}, "added_resistance_fOhm_m2": {"r²SCAN": 0.079, "PBEsol": 0.074, "LAK": 0.096}, "added_as_percent_of_the_clean": {"r²SCAN": 11, "PBEsol": 11, "LAK": 13}, "agreement": "All 3 methods with a value have it raise the resistance, by 11% to 13%.", "in_r²SCAN": {"guest's_neighbours_within_1.25_times_its_shortest_bonds_A": {"Ni": [2.69, 2.69, 2.69, 2.69, 2.69, 2.69, 2.69, 2.69], "Al": [2.89, 2.89, 2.89, 2.89, 2.89, 2.89]}, "widening_over_the_clean_boundary_A": 0.02, "grains'_slide_from_the_start_A": 0.0, "largest_change_in_a_distance_under_3.5_A_from_the_start_A": 0.01, "guest's_Bader_charge_e": -0.34}, "notes_on_the_results": {"doubts": ["In r²SCAN and PBEsol and LAK this cell or the clean one lacks the second, refined self-consistent run, so their difference is less sure."]}}, {"guests_per_nm2": 3.52, "guests'_spacing_along_their_rows_and_between_those_A": [4.0, 7.0], "doubts": ["Some of these results are doubtful; see the notes after them."], "results": {"r²SCAN": {"specific_resistance_fOhm_m2": 0.835, "conductance_per_fOhm_m2": 0.5679, "perfect_crystal's_ballistic_conductance_per_fOhm_m2": 1.08, "percent_of_channels_reflected": 47.4, "program's_estimate_of_the_k_sum's_error_in_the_conductance_percent": 0.6}, "PBEsol": {"specific_resistance_fOhm_m2": 0.805, "conductance_per_fOhm_m2": 0.5787, "perfect_crystal's_ballistic_conductance_per_fOhm_m2": 1.08, "percent_of_channels_reflected": 46.6, "program's_estimate_of_the_k_sum's_error_in_the_conductance_percent": 0.7}, "LAK": {"specific_resistance_fOhm_m2": 0.877, "conductance_per_fOhm_m2": 0.5542, "perfect_crystal's_ballistic_conductance_per_fOhm_m2": 1.08, "percent_of_channels_reflected": 48.6, "program's_estimate_of_the_k_sum's_error_in_the_conductance_percent": 0.7}}, "clean_boundary's_specific_resistance_fOhm_m2": {"r²SCAN": 0.7, "PBEsol": 0.679, "LAK": 0.718}, "added_resistance_fOhm_m2": {"r²SCAN": 0.136, "PBEsol": 0.126, "LAK": 0.159}, "added_as_percent_of_the_clean": {"r²SCAN": 19, "PBEsol": 19, "LAK": 22}, "agreement": "All 3 methods with a value have it raise the resistance, by 19% to 22%.", "in_r²SCAN": {"guest's_neighbours_within_1.25_times_its_shortest_bonds_A": {"Ni": [2.68, 2.68, 2.68, 2.68, 2.68, 2.68, 2.7, 2.7], "Al": [2.88, 2.88, 2.88, 2.88, 2.93, 2.93]}, "widening_over_the_clean_boundary_A": 0.05, "grains'_slide_from_the_start_A": 0.0, "largest_change_in_a_distance_under_3.5_A_from_the_start_A": 0.09, "guest's_Bader_charge_e": -0.33}, "notes_on_the_results": {"doubts": ["In r²SCAN and PBEsol and LAK this cell or the clean one lacks the second, refined self-consistent run, so their difference is less sure."]}}, {"guests_per_nm2": 7.04, "guests'_spacing_along_their_rows_and_between_those_A": [4.0, 3.5], "doubts": ["Some of these results are doubtful; see the notes after them."], "results": {"r²SCAN": {"specific_resistance_fOhm_m2": 0.825, "conductance_per_fOhm_m2": 0.5712, "perfect_crystal's_ballistic_conductance_per_fOhm_m2": 1.08, "percent_of_channels_reflected": 47.1, "program's_estimate_of_the_k_sum's_error_in_the_conductance_percent": 0.5}, "PBEsol": {"specific_resistance_fOhm_m2": 0.815, "conductance_per_fOhm_m2": 0.5757, "perfect_crystal's_ballistic_conductance_per_fOhm_m2": 1.08, "percent_of_channels_reflected": 46.9, "program's_estimate_of_the_k_sum's_error_in_the_conductance_percent": 0.5}, "LAK": {"specific_resistance_fOhm_m2": 0.85, "conductance_per_fOhm_m2": 0.5625, "perfect_crystal's_ballistic_conductance_per_fOhm_m2": 1.08, "percent_of_channels_reflected": 47.8, "program's_estimate_of_the_k_sum's_error_in_the_conductance_percent": 0.5}}, "clean_boundary's_specific_resistance_fOhm_m2": {"r²SCAN": 0.7, "PBEsol": 0.679, "LAK": 0.718}, "added_resistance_fOhm_m2": {"r²SCAN": 0.125, "PBEsol": 0.136, "LAK": 0.132}, "added_as_percent_of_the_clean": {"r²SCAN": 18, "PBEsol": 20, "LAK": 18}, "agreement": "All 3 methods with a value have it raise the resistance, by 18% to 20%.", "in_r²SCAN": {"guest's_neighbours_within_1.25_times_its_shortest_bonds_A": {"Ni": [2.65, 2.65, 2.65, 2.66, 2.66, 2.66, 2.73, 2.73], "Al": [2.93, 2.93, 2.93, 2.93, 2.93, 2.93]}, "widening_over_the_clean_boundary_A": 0.13, "grains'_slide_from_the_start_A": 0.01, "largest_change_in_a_distance_under_3.5_A_from_the_start_A": 0.21, "guest's_Bader_charge_e": -0.29}, "notes_on_the_results": {"doubts": ["In r²SCAN and PBEsol and LAK this cell or the clean one lacks the second, refined self-consistent run, so their difference is less sure."]}}], "the_boundary": {"about": "In r²SCAN, for the clean boundary in the periodic bicrystal. A bond joins unlike atoms within 3.1 Å. An atom is disturbed if its neighbours lie, as a root mean square, over a tenth of the shortest bond from their places in either grain.", "lattice_constants_A": [2.864, 2.864, 2.864], "energy_J_m2": 0.834, "excess_volume_A3_per_A2": 0.34, "repeat's_area_A2": 14.2, "the_boundary's_plane_is": "a mirror", "disturbed_atoms_per_nm2": 35.2, "net_bonds_missing_per_nm2": 14.1, "shortest_distances_A": {"bicrystal": {"Al–Al": 2.83, "Al–Ni": 2.34, "Ni–Ni": 2.36}, "bulk": {"Al–Al": 2.86, "Al–Ni": 2.48, "Ni–Ni": 2.86}}}, "structure_at_7.04_guests_per_nm2": {"guest's_place_among_the_atoms_between_counted_from_0": 12, "repeat_in_the_plane_A": [[4.05, 0.0, 0.0], [2.025, 3.5074, 0.0]], "lower_crystal": {"fills_the_heights_below_A": 3.067, "vectors_A": [[-2.025, 3.5074, 0.0], [-4.05, 0.0, 0.0], [-2.025, 1.1691, 1.6534]], "atoms_A": [["Ni", 3.04, 1.756, 4.307], ["Al", 3.04, 1.756, 6.787]]}, "atoms_between_A": [["Al", 5.065, 2.925, 3.471], ["Ni", 3.041, 1.757, 4.307], ["Al", 1.016, 0.588, 5.132], ["Ni", 5.067, 2.926, 5.942], ["Al", 3.042, 1.757, 6.795], ["Ni", 1.017, 0.588, 7.597], ["Al", 5.068, 2.927, 8.434], ["Ni", 3.043, 1.758, 9.304], ["Al", 1.019, 0.589, 10.048], ["Ni", 5.069, 2.927, 10.901], ["Al", 3.045, 1.758, 11.864], ["Ni", 1.02, 0.589, 12.375], ["Ag", 5.071, 2.928, 13.632], ["Ni", 1.021, 0.59, 14.889], ["Al", 3.046, 1.76, 15.4], ["Ni", 5.071, 2.929, 16.363], ["Al", 1.021, 0.591, 17.216], ["Ni", 3.046, 1.76, 17.96], ["Al", 5.072, 2.929, 18.83], ["Ni", 1.022, 0.591, 19.667], ["Al", 3.047, 1.761, 20.469], ["Ni", 5.072, 2.93, 21.322], ["Al", 1.022, 0.592, 22.131], ["Ni", 3.047, 1.761, 22.957], ["Al", 5.072, 2.93, 23.793]], "upper_crystal": {"fills_the_heights_above_A": 24.197, "vectors_A": [[2.025, -3.5074, 0.0], [4.05, 0.0, 0.0], [2.025, -1.1691, 1.6534]], "atoms_A": [["Ni", 3.048, 1.761, 17.997], ["Al", 3.048, 1.761, 20.477]]}}, "run_times": ["r²SCAN relaxation between two leads, in our DFT code, 2 runs (41 atoms): 14 to 70 s each on 16 vCPUs (AMD EPYC, Intel Xeon 6975P-C).", "r²SCAN relaxation of a bicrystal and its third vector, in our DFT code, 2 runs (128 atoms): 12 to 89 s each on 32 vCPUs (AMD EPYC, Intel Xeon).", "r²SCAN relaxation between two leads, in our DFT code, 2 runs (82 to 164 atoms): 106 to 228 s each on 32 vCPUs (AMD EPYC 9755, Intel Xeon).", "r²SCAN transmission in our DFT code, 2 runs (122 to 244 atoms): 92 to 199 s each on one H100.", "PBEsol transmission in our DFT code, 2 runs (122 to 244 atoms): 60 to 194 s each on one H100.", "LAK transmission in our DFT code, 2 runs (122 to 244 atoms): 96 to 226 s each on one H100.", "r²SCAN transmission in our DFT code, 2 runs (61 atoms): 159 to 763 s each on 16 vCPUs (Intel Xeon 6975P-C).", "PBEsol transmission in our DFT code, 2 runs (61 atoms): 201 to 528 s each on 16 vCPUs (AMD EPYC, Intel Xeon).", "LAK transmission in our DFT code, 2 runs (61 atoms): 148 to 2,656 s each on 16 vCPUs (AMD EPYC, Intel Xeon).", "r²SCAN relaxation of a bicrystal and its third vector, in our DFT code, 4 runs (32 to 64 atoms): 16 to 94 s each on 16 vCPUs (Intel Xeon, Intel Xeon 6975P-C)."]}